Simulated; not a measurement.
{"material": "amorphous SiO₂/largely crystalline HfO₂ with an oxide layer of La", "family": "dipole layers between amorphous silica and largely crystalline hafnia", "design": {"dopant": "La", "codopant": null, "share": 50}, "added_cations_1e14_per_cm2": {"La": 7.26}, "method": "Learned potentials made this structure. NEP89 quenched the two films, and PET-MAD relaxed them, and then, with every mass set to 25 u, melted the middle of the stack at 5000 K, held it at 3200 K for 4.5 ps, cooled it to 1400 K in 9 ps and then to 100 K, and relaxed it. r²SCAN at 500 eV (PAW, Γ point, dipole correction) then relaxed it for up to 12 steps, towards 0.12 eV/Å. Atoms tagged 0 stayed where the potentials put them, and those tagged 2 moved as one body. The undoped stacks' and crystalline oxides' values were calculated beforehand in the DFT code, with the same PAW files. A threshold shift is the vacuum step of a blank, which is the same stack with a layer of HfO₂, less this stack's.", "check_against_measurements": "This method missed its check: for six elements, differences between mean shifts were 0.32 V off, where 0.25 was allowed and predicting no change gives 0.44. That supports a large change's direction, and not its size. The other quantities are unchecked.", "limits": "There is no silicon channel, gate metal or fixed charge, and the layer was put at the interface by hand. The potentials have no explicit long-range electrostatics. PET-MAD's energies favour large dipoles more than r²SCAN's do, so it probably exaggerates differences between layers. The slab's free faces can set its gap. The melt's height is fixed by an assumed volume for each oxide, which the added thickness mostly repeats.", "note": "This is one small glass. Its step scatters from glass to glass by 0.6 to 1.2 V, depending on the layer, so only the mean of many is a prediction. A state's shares are as the DFT code divides it among the atoms, and another division would give other shares.", "zero_of_the_shifts": "The blank only adds HfO₂ to HfO₂, which should shift nothing, yet its vacuum step lies 0.26 ± 0.05 V from that of the stack with no layer, for an unknown cause. So the zero of these shifts is unsure by about that much, and those from the blank were mostly more negative than the measured ones.", "threshold_shift_of_all_cells_V": {"mean": -0.573, "standard_error": 0.06, "cells": 127, "mean_from_the_stack_with_no_layer": -0.309}, "r2SCAN": {"vacuum_step_hafnia_less_silica_eV": -0.907, "slab_gap_eV": 4.302, "highest_filled_state_shares": {"O": 0.94, "Si": 0.0, "Hf": 0.02, "La": 0.04}, "lowest_empty_state_shares": {"O": 0.42, "Si": 0.03, "Hf": 0.1, "La": 0.45}, "threshold_shift_V": -0.738, "largest_force_left_eV_per_angstrom": 0.117, "dopants": {"La": {"effective_coordination_number": 5.36, "oxygen_bond_angstrom": 2.409, "share_of_its_oxygens_on_Si": 0.28, "share_of_its_oxygens_on_Hf": 0.66}}, "Si_O_Si_bridges": 44, "oxygens_on_one_Si": 8, "O_O_bonds": 0}, "structure_from_the_learned_potentials": {"cell_angstrom": [10.5, 10.5, 29.0], "elements": "O Si Si O O Si Si O O Si O O Si O O O O O Si O O O O O O O O O Si O O Si O O O Si Si O O O Si O O O Si O O Si O O Si Si Si O Si O O O O Si O O Si Si Si O Si Si O O O O O O Hf O Hf Hf O O O O Hf Hf O Hf O O O O O O Hf Hf O O Hf Hf O O Hf O O Hf Hf O O O O Hf Hf O O Hf O O Hf O O O O O Hf O O Hf O Hf O Hf O O O O Hf O O O Hf O O O O Hf O La O O O O La La La O O La O O La O O O La La", "tags": "01110100000101101000111101010101000000001111011110100011100101011101100111221122212122111222121122112212222111121121112212121211122222121122112111111111111111111111", "positions_angstrom": [[0.079, 10.281, 7.581], [9.52, 2.663, 13.407], [7.009, 5.799, 10.807], [0.691, 3.413, 9.676], [1.404, 2.57, 7.377], [7.012, 3.275, 9.078], [5.028, 10.358, 6.945], [2.867, 2.865, 5.267], [10.083, 4.404, 7.601], [9.795, 4.608, 5.989], [2.537, 8.238, 8.349], [8.535, 3.044, 9.554], [1.362, 2.436, 5.756], [9.021, 8.648, 11.765], [4.377, 0.456, 10.819], [9.0, 10.304, 5.422], [7.504, 7.186, 10.104], [5.268, 10.115, 8.524], [1.043, 3.939, 8.177], [8.203, 4.44, 5.638], [8.73, 9.198, 9.189], [5.564, 6.188, 11.503], [3.744, 4.936, 13.696], [3.064, 4.059, 16.448], [4.459, 1.349, 6.642], [0.853, 9.388, 12.94], [0.972, 0.906, 5.365], [4.522, 8.287, 10.255], [0.024, 10.211, 5.943], [3.964, 3.126, 11.525], [4.045, 9.175, 6.412], [5.047, 1.926, 11.29], [6.815, 3.069, 7.421], [0.403, 8.743, 5.422], [2.076, 5.134, 7.782], [9.358, 0.05, 8.633], [3.682, 5.298, 8.004], [0.218, 3.483, 5.229], [10.279, 6.094, 5.539], [7.656, 1.917, 5.302], [4.287, 6.756, 10.717], [2.942, 6.819, 11.643], [0.431, 6.876, 12.219], [2.528, 2.572, 13.671], [0.621, 7.326, 6.162], [3.94, 5.648, 9.566], [7.956, 2.374, 13.49], [5.197, 9.743, 10.083], [6.686, 9.629, 10.767], [2.228, 7.192, 5.952], [0.174, 8.524, 11.797], [4.264, 2.882, 6.113], [7.805, 0.562, 6.167], [8.265, 0.832, 7.712], [9.908, 2.55, 10.244], [6.048, 2.329, 10.05], [6.709, 4.802, 9.548], [6.435, 10.212, 6.163], [4.238, 3.925, 7.37], [1.554, 5.996, 11.359], [4.31, 6.599, 7.25], [0.736, 8.688, 10.259], [3.308, 7.849, 6.96], [3.075, 3.787, 12.77], [1.146, 7.689, 9.024], [9.948, 0.964, 9.834], [7.058, 3.302, 5.85], [7.964, 8.663, 10.491], [1.153, 6.241, 9.823], [5.545, 3.432, 5.233], [0.199, 7.421, 7.747], [9.966, 2.693, 11.834], [10.13, 7.224, 19.914], [4.848, 8.845, 17.803], [4.249, 3.724, 22.246], [0.367, 3.727, 23.72], [5.916, 8.986, 19.629], [3.496, 7.166, 18.154], [5.664, 5.479, 21.763], [3.135, 5.474, 21.958], [2.809, 0.223, 23.768], [9.909, 9.404, 17.864], [6.913, 1.973, 23.346], [0.504, 5.315, 19.642], [8.386, 5.475, 21.958], [6.914, 8.973, 23.346], [7.695, 10.41, 15.444], [7.245, 5.148, 17.816], [7.066, 7.371, 15.613], [8.058, 7.223, 23.77], [5.618, 3.727, 23.718], [5.662, 1.977, 21.76], [6.224, 9.109, 16.119], [1.664, 8.972, 23.347], [10.285, 7.494, 15.076], [9.691, 3.669, 20.11], [1.664, 5.473, 23.348], [4.25, 7.224, 22.247], [9.946, 4.061, 14.192], [5.057, 0.077, 15.318], [1.663, 1.973, 23.346], [0.368, 0.227, 23.719], [4.48, 2.158, 18.166], [9.501, 3.724, 22.246], [9.5, 7.226, 22.246], [0.367, 7.229, 23.722], [0.413, 1.978, 21.762], [9.741, 1.968, 18.029], [9.71, 0.262, 20.104], [3.208, 3.771, 18.479], [6.004, 5.449, 19.642], [3.136, 8.973, 21.958], [2.048, 8.523, 18.406], [8.406, 3.611, 18.462], [8.059, 0.223, 23.768], [1.741, 3.663, 19.968], [8.451, 0.34, 18.482], [4.529, 3.756, 20.154], [2.808, 7.221, 23.77], [3.135, 1.976, 21.957], [9.891, 5.066, 17.963], [8.385, 8.975, 21.958], [6.546, 1.457, 14.546], [2.81, 3.723, 23.771], [4.505, 7.29, 20.042], [9.499, 0.225, 22.245], [4.575, 0.155, 20.033], [5.794, 1.938, 19.65], [7.074, 0.186, 19.945], [4.249, 0.225, 22.245], [5.617, 0.228, 23.719], [0.415, 5.479, 21.763], [8.386, 1.975, 21.956], [5.617, 7.227, 23.721], [0.546, 9.129, 19.565], [0.414, 8.977, 21.762], [2.134, 5.742, 18.615], [1.872, 0.321, 15.667], [6.914, 5.473, 23.347], [5.664, 8.977, 21.763], [7.067, 7.214, 19.579], [7.224, 1.938, 18.092], [8.06, 3.723, 23.77], [0.647, 1.98, 19.592], [1.714, 0.286, 19.664], [3.179, 0.234, 17.757], [6.093, 3.001, 15.521], [3.668, 8.556, 13.799], [1.776, 4.558, 12.01], [1.848, 2.252, 17.917], [2.382, 6.998, 14.342], [8.899, 6.121, 13.931], [1.261, 2.821, 15.682], [8.016, 5.4, 11.967], [5.472, 1.477, 12.796], [3.209, 0.141, 13.637], [4.671, 5.38, 18.146], [3.668, 6.971, 16.192], [5.109, 4.96, 15.782], [7.051, 3.704, 19.951], [10.284, 1.498, 14.242], [7.274, 9.246, 17.856], [10.233, 9.863, 15.2], [8.597, 7.104, 17.715]]}, "structure_after_r2SCAN": {"cell_angstrom": [10.5, 10.5, 29.0], "elements": "O Si Si O O Si Si O O Si O O Si O O O O O Si O O O O O O O O O Si O O Si O O O Si Si O O O Si O O O Si O O Si O O Si Si Si O Si O O O O Si O O Si Si Si O Si Si O O O O O O Hf O Hf Hf O O O O Hf Hf O Hf O O O O O O Hf Hf O O Hf Hf O O Hf O O Hf Hf O O O O Hf Hf O O Hf O O Hf O O O O O Hf O O Hf O Hf O Hf O O O O Hf O O O Hf O O O O Hf O La O O O O La La La O O La O O La O O O La La", "tags": "01110100000101101000111101010101000000001111011110100011100101011101100111221122212122111222121122112212222111121121112212121211122222121122112111111111111111111111", "positions_angstrom": [[0.079, 10.281, 7.581], [9.564, 2.474, 13.304], [7.0, 5.771, 10.771], [0.716, 3.407, 9.66], [1.404, 2.57, 7.377], [7.033, 3.272, 9.066], [5.028, 10.358, 6.945], [2.867, 2.865, 5.267], [10.083, 4.404, 7.601], [9.795, 4.608, 5.989], [2.537, 8.238, 8.349], [8.557, 3.062, 9.548], [1.362, 2.436, 5.756], [9.038, 8.645, 11.748], [4.388, 0.438, 10.796], [9.0, 10.304, 5.422], [7.567, 7.147, 10.1], [5.268, 10.115, 8.524], [1.043, 3.939, 8.177], [8.203, 4.44, 5.638], [8.716, 9.2, 9.174], [5.572, 6.214, 11.459], [3.832, 4.881, 13.481], [3.255, 3.934, 16.164], [4.459, 1.349, 6.642], [0.936, 9.279, 12.876], [0.972, 0.906, 5.365], [4.496, 8.278, 10.214], [0.024, 10.211, 5.943], [3.934, 3.102, 11.35], [4.045, 9.175, 6.412], [5.051, 1.926, 11.216], [6.815, 3.069, 7.421], [0.403, 8.743, 5.422], [2.076, 5.134, 7.782], [9.358, 0.05, 8.633], [3.682, 5.298, 8.004], [0.218, 3.483, 5.229], [10.279, 6.094, 5.539], [7.656, 1.917, 5.302], [4.277, 6.756, 10.694], [2.91, 6.807, 11.585], [0.397, 6.822, 12.15], [2.554, 2.526, 13.527], [0.621, 7.326, 6.162], [3.934, 5.634, 9.56], [8.084, 1.907, 13.155], [5.202, 9.717, 10.074], [6.678, 9.578, 10.774], [2.228, 7.192, 5.952], [0.179, 8.463, 11.751], [4.264, 2.882, 6.113], [7.805, 0.562, 6.167], [8.265, 0.832, 7.712], [9.933, 2.546, 10.218], [6.081, 2.292, 9.998], [6.683, 4.797, 9.499], [6.435, 10.212, 6.163], [4.238, 3.925, 7.37], [1.536, 5.963, 11.305], [4.31, 6.599, 7.25], [0.726, 8.674, 10.224], [3.308, 7.849, 6.96], [3.081, 3.738, 12.626], [1.152, 7.676, 9.01], [9.955, 0.961, 9.82], [7.058, 3.302, 5.85], [7.974, 8.64, 10.482], [1.14, 6.219, 9.776], [5.545, 3.432, 5.233], [0.199, 7.421, 7.747], [10.098, 2.697, 11.787], [10.417, 7.028, 19.55], [5.11, 8.676, 17.524], [4.537, 3.537, 21.902], [0.655, 3.54, 23.376], [6.211, 8.798, 19.316], [3.777, 6.996, 17.876], [5.952, 5.292, 21.419], [3.422, 5.287, 21.614], [3.096, 0.036, 23.425], [10.169, 9.219, 17.568], [7.2, 1.786, 23.002], [0.788, 5.114, 19.305], [8.674, 5.287, 21.614], [7.201, 8.786, 23.002], [7.851, 10.25, 15.218], [7.571, 5.017, 17.534], [7.194, 7.159, 15.282], [8.346, 7.035, 23.426], [5.906, 3.54, 23.374], [5.949, 1.79, 21.417], [6.402, 8.914, 15.842], [1.952, 8.784, 23.004], [10.359, 7.326, 15.065], [9.961, 3.471, 19.758], [1.951, 5.286, 23.005], [4.538, 7.037, 21.903], [9.801, 3.86, 14.168], [5.204, -0.052, 15.156], [1.951, 1.786, 23.002], [0.655, 0.04, 23.376], [4.774, 2.011, 17.817], [9.788, 3.537, 21.902], [9.787, 7.038, 21.902], [0.654, 7.041, 23.378], [0.7, 1.791, 21.419], [10.029, 1.768, 17.649], [9.984, 0.09, 19.764], [3.488, 3.607, 18.175], [6.314, 5.278, 19.306], [3.424, 8.786, 21.614], [2.318, 8.342, 18.075], [8.676, 3.427, 18.108], [8.346, 0.036, 23.425], [2.019, 3.484, 19.663], [8.7, 0.148, 18.158], [4.824, 3.578, 19.818], [3.096, 7.034, 23.427], [3.423, 1.789, 21.613], [10.239, 4.808, 17.589], [8.673, 8.788, 21.614], [6.669, 1.325, 14.394], [3.097, 3.536, 23.428], [4.789, 7.108, 19.719], [9.787, 0.038, 21.901], [4.857, -0.009, 19.696], [6.066, 1.766, 19.312], [7.358, 0.003, 19.63], [4.536, 0.038, 21.901], [5.904, 0.041, 23.375], [0.702, 5.291, 21.42], [8.673, 1.788, 21.612], [5.904, 7.04, 23.378], [0.833, 8.953, 19.242], [0.701, 8.79, 21.418], [2.432, 5.581, 18.34], [2.026, 0.17, 15.47], [7.202, 5.286, 23.004], [5.952, 8.79, 21.419], [7.355, 7.048, 19.303], [7.498, 1.748, 17.769], [8.347, 3.536, 23.427], [0.916, 1.794, 19.268], [1.985, 0.104, 19.35], [3.462, 0.07, 17.444], [6.536, 2.97, 15.298], [3.777, 8.511, 13.588], [1.76, 4.533, 11.953], [2.141, 2.081, 17.644], [2.51, 6.968, 14.208], [8.931, 5.983, 13.857], [1.305, 2.751, 15.573], [7.956, 5.268, 11.924], [5.457, 1.552, 12.739], [3.27, 0.109, 13.465], [4.963, 5.213, 17.814], [3.969, 6.861, 15.906], [5.303, 4.84, 15.446], [7.34, 3.519, 19.611], [10.428, 1.382, 14.128], [7.537, 9.034, 17.537], [10.371, 9.743, 15.07], [8.942, 6.942, 17.415]]}, "run_times": ["melt and quench of 2 cells with the learned potential PET-MAD, 64 runs (164 atoms): 2,375 to 5,383 s each on 4 vCPUs (AMD EPYC, Intel Xeon).", "r²SCAN relaxation, 128 runs (164 atoms): 133 to 978 s each on 16 vCPUs (AMD EPYC, Intel Xeon).", "HSE06 single point, 4 runs (164 atoms): 462 to 799 s each on 16 vCPUs (AMD EPYC, Intel Xeon)."]}